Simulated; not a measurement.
{"formula": "CaTi3(BO3)4", "space_group": "C2", "property": "relaxed structure and formation energy", "method": {"name": "r²SCAN+U (U = 1.4 eV on Ti)", "program": "dft", "known_error": "On oxides and halides with a U in our tests, it missed measured formation enthalpies by 0.03 eV per atom and volumes by 1% on average. Its competing phases and elements may have used any of our builds. Put on one zero, their energies agreed within 0.13 meV per atom in nine of ten, but about one magnetic run in fifty ended in another state."}, "notes": ["A learned potential took the relaxation's first steps, and DFT finished it. No distortion of lower symmetry was looked for, except any that an order of spins or orbitals brings, so the crystal may be unstable against one.", "The hull is built from a list of measured and predicted phases of these elements, in the same method. Most of those were relaxed by a learned potential and then loosely by DFT, which in a few left the potential's cell as it was.", "The energies of the metals with a U, and of O₂, F₂ and Cl₂, each have a shift that is fitted to measured formation enthalpies.", "A label such as Ti1 counts that element's sites, in the structure's order.", "The formation energy is relative to fcc Ca, Ti's fitted energy, α-rhombohedral B and O₂'s fitted energy.", "Our list of phases has no other structure of this formula, so none was compared.", "Its gap is called direct or indirect in the zone of the magnetic cell, which is twice as large as the crystal's primitive cell and folds its bands.", "In our tests on six oxides and oxyhalides of Ti or V with one d electron, the gap in r²SCAN with a U was 0.1 to 0.7 eV too narrow in three, but about 0.8 too wide in the three whose measured gaps are only 0.1 to 0.2 eV.", "r²SCAN+U can choose the wrong magnetic order, or give one to a crystal that really has none.", "A U can give moments to a compound with one d electron that really has none, as it does the metal SrVO₃, and VO₂, whose ions really pair.", "With a U, an order of the d orbitals can distort a crystal far more than it really does."], "caution": "Some of these results are doubtful; see the notes after them.", "values": {"formation_energy_eV_per_atom": -3.02, "energy_above_hull_meV_per_atom": 13, "band_gap_eV": 0.73, "gap_is_direct": true, "least_direct_gap_eV": 0.73, "density_g_per_cm3": 3.39, "volume_Å3_per_atom": 10.26, "magnetic_order": "antiferromagnetic", "kind_of_order_is_decided_in_this_method": false, "net_moment_μB_per_formula_unit": 0.0, "dimensions_of_bonding": 3, "is_polar": true, "nearest_neighbours_Å": {"B–O": 1.35, "Ti–O": 1.9, "Ca–O": 2.36}, "neighbours": {"Ca": "6 O (2 at 2.36, 2 at 2.40 and 2 at 2.52 Å) [distorted CaO₆ trigonal prism; 2 more O at 3.06 Å]", "Ti1": "6 O (2 at 1.90, 2 at 1.99 and 2 at 2.05 Å) [TiO₆ octahedron, angles 79 to 97°]", "Ti2": "6 O at 1.98 to 2.10 Å [TiO₆ octahedron, angles 75 to 102°]", "B1, B2 and B3": "3 O at 1.35 to 1.39 Å", "O1, O2, O3 and O7": "1 B at 1.35 to 1.38 Å and 2 Ti at 1.99 to 2.10 Å", "O4, O5 and O6": "1 B at 1.35 to 1.39 Å, 1 Ti at 1.90 to 1.99 Å (B–O–Ti 130 to 138°) and 1 Ca at 2.36 to 2.52 Å"}, "shortest_distances_of_other_pairs_Å": {"Ti–Ti": 3.22, "Ca–Ti": 3.75}, "lowest_mixture_of_other_formulas": [{"formula": "TiBO3", "space_group": "C2/c", "share_of_atoms": 0.5, "formation_energy_eV_per_atom": -2.961, "structure_is_from": "the Materials Project"}, {"formula": "CaB2O4", "space_group": "Pccn", "share_of_atoms": 0.35, "formation_energy_eV_per_atom": -3.019, "structure_is_from": "the Materials Project"}, {"formula": "TiO2", "space_group": "I4_1/amd", "share_of_atoms": 0.15, "formation_energy_eV_per_atom": -3.301, "structure_is_from": "the Materials Project"}], "energy_above_that_mixture_meV_per_atom": 13}, "structure": {"cell": {"a": 7.598, "b": 9.569, "c": 6.117, "beta": 112.7}, "sites": [["Ca", "2a", 0, 0, 0], ["Ti", "2a", 0, 0.4435, 0], ["Ti", "4c", 0.2248, 0.7671, 0.5489], ["B", "2b", 0, 0.0457, 0.5], ["B", "2b", 0, 0.4917, 0.5], ["B", "4c", 0.2197, 0.72, 0.0553], ["O", "2b", 0, 0.6331, 0.5], ["O", "2b", 0, 0.9013, 0.5], ["O", "4c", 0.0592, 0.4198, 0.3442], ["O", "4c", 0.0865, 0.1126, 0.3708], ["O", "4c", 0.1702, 0.7973, 0.2076], ["O", "4c", 0.193, 0.5763, 0.0296], ["O", "4c", 0.1973, 0.2854, 0.0829]], "relaxed_in": "r²SCAN+U (U = 1.4 eV on Ti)", "before_relaxation": {"source": "a calculated one from the Alexandria database", "space_group": "R32", "cell": {"a": 9.716, "c": 7.614}, "sites": [["Ca", "3a", 0, 0, 0], ["Ti", "9d", 0.5559, 0, 0], ["B", "3b", 0, 0, 0.5], ["B", "9e", 0.4401, 0, 0.5], ["O", "9e", 0.5842, 0, 0.5], ["O", "9e", 0.8576, 0, 0.5], ["O", "18f", 0.0306, 0.2203, 0.1874]]}}, "notes_on_the_results": {"notes": ["As its structure relaxed, its spins took another pattern, or gathered on other atoms, than in any order that was first compared. In most such crystals with a gap, another of our runs found a state with parallel spins that lay nearly as low, or lower. So its lead over parallel spins may not measure their coupling, and the kind of order isn't decided.", "The crystal's relaxation began in space group R32 with 20 atoms in the primitive cell, and didn't keep that symmetry.", "Through its 6 O, Ca shares corners with 6 Ti and 6 B. Through its 6 O, each Ti shares edges with 2 Ti, and corners with 2 Ca and 6 B. Through their 3 O, B1 and B3 each share corners with 2 Ca and 4 Ti. Through its 3 O, B2 shares corners with 6 Ti.", "The TiO₂ in the mixture lies 8 meV per atom below its usual form, which is in space group P4_2/mnm (COD 9001681).", "Against the structure on which the magnetic orders were first compared, the lowest one's relaxation shifts atoms by up to 0.10 Å.", "Occupations of the d shells' natural orbitals, out of 1 for each spin, with U = 1.4 eV on Ti: Ti1, 0.29, 0.28, 0.17, 0.15, 0.14 in both spins; Ti2, majority 0.97, 0.23, 0.20, 0.10, 0.08 and minority 0.21, 0.19, 0.09, 0.08, 0.06.", "The electrons with a U may settle in several states, and this is the lowest that a search found in this cell. The orbitals with a U have less symmetry than the starting structure, and the atoms were free to follow."]}, "run_times": {"relaxation_and_ground_state": ["The learned potential PET-MAD, first guess at the structure, which DFT may not use (20 atoms): 16 s on 4 vCPUs (AMD EPYC).", "r²SCAN+U single point, 7 runs: from 19 s (20 atoms, 54 k-points, spin-polarised) to 44 s (20 atoms, 48 k-points, spin-polarised) on 4 vCPUs (AMD EPYC), summing to 3.4 min.", "r²SCAN+U single point, 17 runs (spin-polarised): from 12 s (20 atoms, 200 k-points, light settings) to 2.1 min (40 atoms, 90 k-points, light settings) on 16 vCPUs (AMD EPYC), summing to 14 min.", "r²SCAN+U search for the lowest filling of the orbitals, 3 runs (spin-polarised, light settings): from 48 s (40 atoms, 9 k-points) to 5.0 min (20 atoms, 18 k-points) on 4 vCPUs (AMD EPYC), summing to 9.2 min.", "r²SCAN+U relaxation, 5 runs (spin-polarised): from 26 s (20 atoms, 6×6×6 k-mesh, 6 steps) to 4.7 min (80 atoms, 4×4×4 k-mesh, 8 steps) on 16 vCPUs (AMD EPYC), summing to 13 min.", "r²SCAN+U single point with band energies, 2 runs (40 atoms, 256 k-points, spin-polarised): 2.3 min (bands at 16 k-points) and 4.0 min (bands at 104 k-points) on 16 vCPUs (AMD EPYC).", "Together these used 9.6 vCPU-hours."]}}